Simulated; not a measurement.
{"fragment": "Rh(C2H5)(CO)2", "formula": "RhC4H5O2", "face": "Rh(111)", "about": "Part of a network of reactions for the thermal atomic layer deposition of Rh on itself. The slab was cut from the crystal at rev-vdW-DF2's lattice (a = 3.811 Å), and is 6.6 Å thick, with its lowest 50% of atoms held. In rev-vdW-DF2's tests of this slab with Cl, CO and an adatom, a finer k-mesh than the energies' moved an energy of adsorption by up to 0.01 eV (0.6%), a wider cell (where the site was the same) by 0.04 eV (2.1%), and more held layers by 0.06 eV (3.0%), where the percentages are of those energies' mean size. The clean slab has no moment in rev-vdW-DF2, but r²SCAN+rVV10 has a magnetic state that is 3 meV an atom lower, which isn't used.", "method": "Plane-wave PAW DFT. rev-vdW-DF2 made the structures and vibrations, from starts that learned potentials proposed, and r²SCAN+rVV10, optB88-vdW and RPBE are single points on those structures. optB88-vdW is close kin to rev-vdW-DF2, so their agreement shows little, and RPBE has no dispersion, so it binds large fragments too weakly. A star marks what is adsorbed. Each fragment is alone in its cell on a clean face, where a film that grows is crowded and rough. Energies are electronic, with no zero-point energy unless they say so. The slab is Rh64, with its lowest 32 atoms held, in a cell of 1.01 nm² by 25 Å, with a dipole correction. Its k-mesh is 2×2 shifted for structures and 3×3 shifted for energies, which are extrapolated from a Gaussian smearing of 0.2 eV. Each energy had a search for lower electronic states. rev-vdW-DF2's also tested for a magnet, and the other methods have spin only where it found one. Free molecules and solids were relaxed in rev-vdW-DF2 too, in cells and meshes of their own, and each method has one cutoff for them and the slab. Atoms count as bonded within 1.22 times the sum of their covalent radii plus 0.1 Å, and hollows of different stacking aren't told apart. Wavenumbers are with the slab held still, so by the reduced mass the stretch of a bond to one of its atoms is too low, by up to about half where that atom is much the lighter.", "search": "The learned potential PET-MAD relaxed 112 starts, which were made by docking it at random sites. It then tried 96 changes to the lowest. Another learned potential relaxed 144 more starts. DFT relaxed 5 of the proposed structures.", "known_errors": ["Against 9 binding energies of H, O and small molecules on Ru, Rh and Ir, derived from measurements, the mean absolute error was 0.33 eV (29% of the mean size) in rev-vdW-DF2, 0.49 (43%) in r²SCAN+rVV10, 0.33 (29%) in optB88-vdW and 0.29 (25%) in RPBE. In rev-vdW-DF2, all of them were too strong. RPBE's error is mostly that of NH₃ and two alkanes, which it binds too weakly or not at all. In rev-vdW-DF2, 7 differences between them of over 0.2 eV (0.61 on average) were 25% off, and 100% had the right sign. So rev-vdW-DF2 missed our pass mark (0.2 eV and 25%, with differences under 50% off and 85% right in sign). Trends between faces are barely tested. No measured case had a halogen, a precursor or a large ligand, or was on Mo or a compound.", "In all 26 whole reactions that were checked against tabulated enthalpies (of metal halides, carbonyls and RuO₄), all four methods put the way from the gaseous precursor to the film too far uphill, by a mean 1.6 to 1.9 eV a molecule (47% to 57% of the mean size). Their spread doesn't show this error, and how it's shared among the steps is unknown.", "A random 75 early fragments were searched again, about three times as hard and from another seed. In rev-vdW-DF2 that found a state over 0.1 eV lower (3% of a mean formation energy) in 6 of them, by at most 0.8 eV. The larger ones among them had had about 50 to 65 starts on PET-MAD, where later ones have 112."], "first_starts_that_became_something_else_on_PET-MAD": {"Rh(C2H5)(CO)* + CO*": 14, "Rh(CO)2* + C2H5*": 2}, "formation_energy_eV": {"reaction": "Rh(solid) + 4 CH4(g) + 2 H2O(g) → Rh(C2H5)(CO)2* + 7.5 H2(g)", "rev-vdW-DF2": 3.34, "r²SCAN+rVV10": 3.54, "optB88-vdW": 3.21, "RPBE": 4.94, "range": "1.73 eV, 46% of their mean size (0.33 eV without RPBE)", "signs": "agree"}, "in_rev-vdW-DF2": {"bonded": "Rh to 3 Rh; C to 1 Rh; C to 3 Rh", "bonds_to_the_slab_Å": {"Rh1–Rh(s)": [2.56, 2.69, 2.89], "C9–Rh(s)": [1.98], "C11–Rh(s)": [2.01, 2.05, 2.08]}, "own_bonds_Å": {"Rh1–C2": 2.05, "Rh1–C5": 2.38, "C2–C5": 1.49, "Rh1–H7": 1.92, "C5–H7": 1.17, "Rh1–C9": 1.96, "C9–O10": 1.19, "Rh1–O12": 2.29, "C11–O12": 1.23}, "bader_charge_e": -0.27, "bader_charges_e": {"Rh1": 0.41, "C2": -0.07, "C5": -0.02, "C9": 0.81, "O10": -1.1, "C11": 0.58, "O12": -1.08}, "work_function_eV": {"clean": 5.43, "with_it": 4.73}, "d_band_centre_of_the_bonded_atoms_when_clean_eV": -1.77, "largest_move_of_a_slab_atom_Å": 0.17, "wavenumbers_cm-1": "38 55 75 91 108 138 151 196 220 245 289 324 356 379 415 435 441 493 533 734 860 893 1029 1060 1118 1322 1392 1428 1480 1492 1761 2313 2980 3003 3056 3082", "poses_and_their_eV_above_it_on_the_structures_mesh": [["Rh to 3 Rh; C to 1 Rh; C to 3 Rh", 0.0], ["Rh to 3 Rh; C to 3 Rh; C to 1 Rh", 0.09], ["Rh to 3 Rh; C to 3 Rh; C to 1 Rh", 0.16], ["Rh to 3 Rh; C to 3 Rh; C to 1 Rh", 0.17]], "structure_Å": "Rh1 0.00 0.00 2.25; C2 1.37 -1.13 3.28; H3 1.29 -2.20 3.08; H4 2.38 -0.74 3.11; C5 0.64 -0.60 4.47; H6 1.24 0.06 5.10; H7 -0.25 0.10 4.16; H8 0.10 -1.37 5.04; C9 -1.31 -1.44 2.11; O10 -1.83 -2.18 2.88; C11 1.49 2.03 1.35; O12 1.37 1.81 2.56; Rh(s) -1.25 -1.12 0.16; Rh(s) 0.10 1.24 0.02; Rh(s) 1.47 -1.12 0.03; Rh(s) 2.87 1.23 0.07; Rh(s) 1.47 3.60 0.10"}, "notes_on_the_results": {"doubts": ["It has a ligand that touches its Rh only by another atom than the usual C, which is 2.68 Å away."]}, "run_times": ["a search for a fragment's poses with the learned potential PET-MAD (76 atoms): 1,103 s on 16 vCPUs (Intel Xeon).", "relaxations with a learned potential, and not DFT (76 atoms): 28 s on one shared H100.", "rev-vdW-DF2 relaxation of a slab, 6 runs (64 to 76 atoms): 27 to 686 s each on 16 vCPUs (AMD EPYC, Intel Xeon).", "rev-vdW-DF2 single point on a slab, with a search for lower electronic states, 3 runs (64 to 76 atoms): 18 to 654 s each on 16 vCPUs (AMD EPYC, Intel Xeon).", "r²SCAN+rVV10 single point on a slab, with a search for lower electronic states, 2 runs (64 to 76 atoms): 101 to 287 s each on 16 vCPUs (AMD EPYC, Intel Xeon).", "optB88-vdW single point on a slab, with a search for lower electronic states, 2 runs (64 to 76 atoms): 40 to 56 s each on 16 vCPUs (AMD EPYC).", "RPBE single point on a slab, with a search for lower electronic states, 2 runs (64 to 76 atoms): 29 to 76 s each on 16 vCPUs (AMD EPYC, Intel Xeon).", "rev-vdW-DF2 force constants of an adsorbate by finite differences in the DFT code, 2 runs (76 atoms): 648 to 1,803 s each on 16 vCPUs (Intel Xeon)."]}